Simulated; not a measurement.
{"formula": "Nb2Co21B6", "space_group": "Fm-3m", "property": "surface energy and work function", "of": {"face": "(1 1 1)", "termination": "3 Co, with 3 Co at 0.25 Å and 3 B at 0.66 Å beneath it as cut"}, "method": {"name": "r²SCAN on a slab", "program": "dft", "known_error": "In our r²SCAN tests on four faces of Fe and Ni, work functions were 0.25 to 1.0 eV too low, and Fe's mean surface energy matched measurement; other magnets' are untested."}, "notes": ["The slab was started in the crystal's magnetic order, and no other was tried at the face.", "The surface stress is rough: in our test on one face of a metal, it went from 0.8 to 1.9 N/m with the mesh and the thickness.", "The moments are sizes, for each element's outermost atoms, however deep those lie. Each is within a sphere whose radius is about 0.4 of its atom's shortest bond, so a change in that bond at the face changes the value by that alone.", "The cut breaks 44.4 Co–Co (2.33 to 2.59 Å), 12.7 Co–B (2.07 Å) and 12.7 Nb–Co (2.86 Å) bonds per nm², for the two new faces together.", "The slab is bare and stoichiometric. A learned potential (PET-OMat) chose its cut and starting positions, from which r²SCAN relaxed it. A reconstruction may have been missed, and no other thickness was tried.", "The remaining notes are on the crystal's structure and ground state.", "r²SCAN puts the magnetic metals Cr, Fe and Co too low in energy beside many of their compounds, so one that has been made can seem unstable, most of all where that element is among its competing phases.", "r²SCAN can give a metal moments that are too large, or that the real one lacks, and can choose the wrong order."], "structure": {"cell": {"a": 10.455}, "sites": [["Nb", "8c", 0.25, 0.25, 0.25], ["Co", "4a", 0, 0, 0], ["Co", "32f", 0.3834, 0.3834, 0.3834], ["Co", "48h", 0, 0.1713, 0.1713], ["B", "24e", 0.2743, 0, 0]], "relaxed_in": "r²SCAN", "starting_structure": "a calculated one from the Materials Project", "slab": {"atoms": 58, "thickness_A": 12.1, "surface_cell": {"a": 7.39, "b": 7.39, "gamma": 120.0}}}, "values": {"surface_energy_J_per_m2": 2.73, "work_function_eV": 4.48, "tensile_surface_stress_averaged_over_directions_N_per_m": 2.3, "outer_atoms_move_out_from_slab_middle_A": {"Co": -0.01}, "moment_within_spheres_of_topmost_atoms_μB": {"Co": 1.61}, "their_moment_within_spheres_in_the_crystal_μB": {"Co": 0.76}}, "ground_state": {"method": "r²SCAN", "program": "dft", "energy_above_hull_meV_per_atom": 22, "magnetic_order": "ferromagnetic"}, "run_times": {"this_property": ["The learned potential PET-OMat, first guess at the structure, which DFT may not use (29 atoms): 8 s on 4 vCPUs (AMD EPYC).", "The learned potential PET-OMat, screening and relaxations of candidate slabs, 3 runs (at most 96 atoms): from 40 s (1 face) to 49 s (3 faces) on 16 vCPUs (Intel Xeon), summing to 2.3 min.", "r²SCAN relaxation in a fixed cell (58 atoms, 25 k-points, spin-polarised, cell with vacuum, 11 steps): 9 s on one H100 GPU.", "r²SCAN relaxation in a fixed cell, 2 runs (spin-polarised, cell with vacuum): 2.0 min (58 atoms, 25 k-points, 7 steps) and 10 min (87 atoms, 20 k-points, 11 steps) on 16 vCPUs (AMD EPYC).", "r²SCAN single point, 4 runs (spin-polarised): from 92 s (58 atoms, 64 k-points, cell with vacuum) to 13 min (87 atoms, 48 k-points, cell with vacuum) on 16 vCPUs, summing to 20 min.", "r²SCAN single point, 2 runs (29 atoms, spin-polarised): 9 s (704 k-points) and 10 s (864 k-points) on one H100 GPU.", "r²SCAN relaxation in a fixed cell, 2 runs (58 atoms, 25 k-points, spin-polarised, cell with vacuum, 6 steps): 6.0 to 7.0 min each on 16 vCPUs (Intel Xeon).", "r²SCAN single point, 2 runs (58 atoms, 64 k-points, spin-polarised, cell with vacuum): 1.7 to 2.6 min each on 16 vCPUs (AMD EPYC).", "Together these used 14 vCPU-hours and 28 s of an H100.", "These runs were for 5 cuts of its faces together."]}}